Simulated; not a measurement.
{"formula": "CdZnS2", "space_group": "Pna2_1", "property": "point defect", "of": {"defect": "Ni on Zn's site"}, "method": {"name": "r²SCAN supercell at one k-point, searched from several starting structures in PBEsol, corrected for its size, and set against HSE06's band edges", "program": "VASP 6.6.1, with our DFT code for the band edges and the permittivity, and pydefect 0.10.1 for the correction", "known_error": "Twenty-nine levels of Ti to Cu, nearly all in tetrahedral semiconductors, were 0.2 eV from measured ones on average, but both in gaps of over 3.5 eV were 0.8 too high; formation energies were 0.5 eV off for Schottky and Frenkel pairs, nearly all in halides, and a like calculation of neutral oxygen vacancies was 0.8 eV off."}, "notes": ["Charges from +4 to −2 were calculated, in a supercell of 48 atoms whose images lie 9.5 Å apart. There, at one mean-value k-point, away from Γ, VASP relaxed 32 defect structures with PBEsol, and then, with r²SCAN, the best at each charge that the defect held. A relaxation stops, often at its first step in the second functional, once it is predicted to gain under 4 meV more in the first or 8 meV in the second, and that gain is counted. One that runs out of steps may have up to 50 meV left. The size correction (after Kumagai and Oba) uses a static permittivity of 8.6 to 9.2 by axis.", "Where Ni has a partly filled d or f shell, its levels are less sure, since r²SCAN misplaces such a shell.", "An electron that might trap itself beside it wasn't sought. Only the nearest neighbours are listed, so longer bonds may be left out. HSE06 often makes so wide a gap too narrow, by a few tenths of an eV or, in the widest, by over 2 eV, so levels may lie further from one edge or both than is given, and one just inside the true gap may be missed. The edges' error also passes into the formation energies of charged states, and of those with a shallow or localised carrier.", "The remaining notes are on the crystal's structure and ground state.", "The gap in r²SCAN is typically 20 to 30% too narrow, by our tests."], "caution": "Some of these results are doubtful; see the notes after them.", "structure": {"cell": {"a": 6.866, "b": 7.988, "c": 6.5}, "sites": [["Cd", "4a", 0.0876, 0.1235, 0], ["Zn", "4a", 0.0781, 0.6261, -0.0003], ["S", "4a", 0.0678, 0.6115, 0.6402], ["S", "4a", 0.097, 0.1386, 0.6083]], "relaxed_in": "r²SCAN", "starting_structure": "a calculated one from the Alexandria database"}, "values": {"host_band_gap_eV": 2.69, "stable_charges": [1, 0, -1], "transition_levels": [{"charges": "+1/0", "above_valence_band_eV": 0.56, "below_conduction_band_eV": 2.12}, {"charges": "0/-1", "above_valence_band_eV": 2.32, "below_conduction_band_eV": 0.36}], "formation_energy_with_fermi_level_at_valence_band_top_eV": {"+2": 0.64, "+1": -0.11, "0": 0.45, "-1": 2.78, "-2": 6.41}, "formation_energy_with_fermi_level_in_mid_gap_eV": 0.45, "growth_for_these_energies": {"favours_the_defect": "most", "chemical_potentials_from_elements_at_0_K_eV": {"Ni": -0.21, "Zn": -1.21}, "in_equilibrium_with": ["the phases into which the crystal would decompose, in its place", "solid ZnS from the Materials Project", "solid NiS"]}, "unpaired_electrons": {"+1": 3, "0": 2, "-1": 1}, "capture_of_a_carrier": {"charge_before": 1, "captures": "electron", "zero_phonon_line_eV": 2.12, "relaxation_energy_eV": 0.3, "mean_phonon_energy_meV": 31, "huang_rhys_factor": 9.7, "classical_barrier_to_nonradiative_capture_eV": 2.75, "emission_peak_if_radiative_eV": 1.82, "emission_width_at_300_K_eV": 0.31}}, "ground_state": {"method": "r²SCAN", "program": "our DFT code", "energy_above_hull_meV_per_atom": 6, "magnetic_order": "none"}, "notes_on_the_results": {"notes": ["Aligned by the mean electrostatic potential, HSE06's valence-band top lies 0.42 eV below r²SCAN's, and its conduction-band bottom 0.19 eV above r²SCAN's, whose gap is 2.07 eV with the supercell's settings. Unless it is said below, a deep level stays put while those edges move, so its depth changes by that edge's shift.", "At a charge of 0, with two unpaired electrons and 82% of the atoms' spin on one Ni, it has 4 S at 2.30 Å, where Zn had 4 S at 2.34 Å. At a charge of −1, with one unpaired electron and 91% of the atoms' spin on one Ni, it has 4 S at 2.28 Å, where Zn had 4 S at 2.34 Å. At a charge of +1, with three unpaired electrons and 61% of the atoms' spin on one Ni, it has 4 S at 2.25 Å, where Zn had 4 S at 2.34 Å.", "These energies put the crystal 6 meV per atom above its competing phases of other formulas, which is within the functional's error, so it is taken as level with them, which narrows the chemical potentials' range or fixes them.", "At a charge of +1 the defect can capture an electron from the conduction-band bottom, which frees 2.12 eV. The atoms then move, by 2.5 amu^½ Å in mass-weighted distance, and give 0.30 eV to phonons, so the emission peaks at 1.82 eV. Of that relaxation, 0.11 eV is the correction for the cell's size, mostly for the ions' polarisation beyond it. The motion and its forces are only those within the cell. By the forces that set off that motion, the phonons' mean energy is 31 meV, and so the Huang–Rhys factor is 9.7. That makes the band 0.23 eV wide at half its height in the cold, and 0.31 eV at 300 K. The two states' parabolas cross 2.8 eV up, which is the classical barrier to capture without light. Any error in HSE06's gap passes into these energies. Stiff modes rule the phonons' mean energy, so the Huang–Rhys factor is a lower bound. This isn't the light of a transition within Ni's own d or f shells, which wasn't calculated. In our tests in GaN, this method's emission peaks were 0.15 to 0.9 eV too low.", "With the Fermi level at the valence-band top, the formation energy is 2.36 eV at a charge of +4. By these runs that charge is never stable, and in a larger cell the defect may not keep it.", "With the Fermi level less than 0.11 eV above the valence-band top its energy is below zero, so it would form until it had pushed the Fermi level back."]}, "run_times": {"this_property": ["Our DFT code, r²SCAN single point (16 atoms, 36 k-points): 22 s on 4 vCPUs (AMD EPYC).", "Our DFT code, HSE06 single point (16 atoms, 36 k-points): 91 s on 16 vCPUs (AMD EPYC).", "Our DFT code, r²SCAN single point with band energies (16 atoms, 54 k-points, bands at 4 k-points): 28 s on 4 vCPUs (AMD EPYC).", "Our DFT code, r²SCAN DFPT Γ-point phonons, permittivity and Born charges with their ground state (16 atoms, 48 k-points, 150-point k-mesh for the density and further k-points of its own for the field's response): 2.8 min on 16 vCPUs (AMD EPYC).", "pydefect, finite-size charge corrections, 37 runs: 2 to 3 s each on 4 vCPUs (AMD EPYC), summing to 77 s.", "Its runs, timed or not, include those on the perfect crystal, and any on an element, but not those behind its hull of competing phases."]}}